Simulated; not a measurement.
{"formula": "Rb2BaNpS4", "space_group": "P2/m", "property": "band gap", "method": {"name": "HSE06, without phonons or spin–orbit coupling", "program": "dft", "known_error": "We have no test on such magnets, and in our tests on four magnetic dioxides of actinides HSE06 missed the measured gap by 0.3 eV on average."}, "notes": ["The least direct gap is taken within one spin.", "Spin–orbit coupling, which is left out, splits a partly filled f shell, and may change this gap markedly.", "Coordinates of k are in the reciprocal axes of the conventional cell.", "The remaining notes are on the crystal's structure and ground state.", "A partly filled 5f shell has several states in r²SCAN, and a calculation can end in one that is up to 0.1 eV per atom above the lowest, with another gap and another ranking of the magnetic orders.", "The ground state's moments on neptunium are the spins alone, without the orbital moments that spin–orbit coupling brings. The real moments on neptunium, and their order, may be quite different, or they may vanish.", "r²SCAN puts the filled 5f levels of neptunium too high and the empty ones too low, so the real gap may be much wider than r²SCAN's.", "r²SCAN+rVV10 can choose the wrong magnetic order, or give one to a crystal that really has none."], "caution": "Some of these results are doubtful; see the notes after them.", "structure": {"cell": {"a": 7.663, "b": 4.262, "c": 7.925, "beta": 107.99}, "sites": [["Rb", "1a", 0, 0, 0], ["Rb", "1e", 0.5, 0.5, 0], ["Ba", "1f", 0, 0.5, 0.5], ["Np", "1g", 0.5, 0, 0.5], ["S", "2m", 0.2771, 0, 0.7009], ["S", "2n", 0.2954, 0.5, 0.3055]], "relaxed_in": "r²SCAN+rVV10", "starting_structure": "a calculated one from the Alexandria database"}, "values": {"band_gap_eV": 2.2, "gap_type": "indirect", "valence_top_at": "Γ", "conduction_bottom_at": "zone-boundary point k = (0, 0.5, 0.5)", "least_direct_gap_eV": 2.43, "least_direct_gap_at": "zone-boundary point k = (0, 0.5, 0)", "band_gap_with_spin_orbit_eV": null}, "ground_state": {"method": "r²SCAN+rVV10", "program": "dft", "energy_above_hull_meV_per_atom": 37, "band_gap_eV": 0.87, "band_gap_with_spin_orbit_eV": 0.95, "magnetic_order": "ferromagnetic", "kind_of_order_is_decided_in_this_method": false}, "notes_on_the_results": {"notes": ["Both edges belong to the majority spin.", "HSE06's state is the lower of two that were found with the d or f orbitals filled differently, by 14 meV per atom.", "HSE06 with spin–orbit coupling isn't set up here for magnets. The change that the coupling makes in r²SCAN+rVV10 would leave a gap of 2.28 eV, but what it does to this partly filled shell there needn't hold in HSE06.", "The remaining notes are on the crystal's structure and ground state.", "The magnetic order is undecided, since the lowest states are too close to rank with confidence."]}, "run_times": {"this_property": ["HSE06 single point with band energies, 2 runs (8 atoms, 45 k-points, bands at 7 k-points, spin-polarised): 4.3 to 6.1 min each on 16 vCPUs (Intel Xeon).", "PBEsol+U single point, 2 runs (8 atoms, 12 k-points, spin-polarised): 9 to 17 s each on 4 vCPUs (Intel Xeon).", "PBEsol+U search for the lowest filling of the orbitals (8 atoms, 12 k-points, spin-polarised, light settings): 58 s on 4 vCPUs (Intel Xeon).", "Together these used 2.9 vCPU-hours."]}}